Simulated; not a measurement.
{"material": "amorphous Si₅₇Y₂₇Al₁₆ oxide", "nominal_atomic_percent": {"Al": 5.75, "O": 64.09, "Si": 20.47, "Y": 9.69}, "how_its_cells_were_made": "The learned potential PET-MAD-S 1.6 cooled 6 melts of about 103 atoms (starting temperature 4000 to 4200 K) at 87 to 91 K/ps, with its pressure corrected to DFT's, to 45% of their starting temperature, and then to 300 K in a few ps. VASP, in r²SCAN+rVV10 without spin, then relaxed each glass's atoms and volume at 0 K. Springs kept the hot anions from pairing. So fast a quench leaves more disorder than a real glass has, and the composition may really crystallise or unmix.", "cell": "Number 1 of 6. One cell's values scatter about the glass's.", "atoms_in_the_cell": {"Al": 6, "O": 66, "Si": 21, "Y": 10}, "structure": {"method": "A learned potential's quench, last relaxed in r²SCAN+rVV10 by our DFT code.", "cubic_cell_side_angstrom": 11.139, "positions_angstrom": {"Al": [[4.48, 5.05, 7.89], [0.28, 5.09, 0.35], [5.21, 9.25, 4.31], [0.71, 2.15, 0.62], [7.85, 1.41, 10.2], [6.94, 6.25, 8.98]], "O": [[4.34, 0.64, 10.27], [0.75, 5.02, 3.93], [10.59, 3.37, 5.86], [7.21, 6.5, 7.26], [7.44, 8.67, 1.1], [0.16, 1.77, 7.65], [6.12, 5.42, 4.93], [2.47, 10.09, 0.04], [4.86, 9.66, 6.06], [8.21, 4.34, 5.81], [5.25, 9.34, 2.48], [5.0, 7.24, 1.08], [0.07, 6.18, 1.67], [7.2, 10.66, 6.98], [2.2, 7.65, 0.64], [6.79, 2.26, 5.41], [1.46, 6.81, 7.44], [0.48, 4.4, 8.01], [5.04, 1.08, 7.03], [2.95, 5.01, 8.7], [10.0, 8.43, 7.75], [1.27, 3.76, 0.99], [2.07, 3.09, 6.33], [0.73, 10.27, 4.05], [4.24, 2.44, 4.95], [4.41, 6.45, 6.71], [1.06, 5.84, 10.09], [8.72, 0.77, 0.51], [9.49, 8.96, 10.42], [1.86, 9.3, 6.17], [3.34, 9.83, 3.96], [4.6, 4.16, 0.32], [9.7, 9.42, 5.15], [4.66, 7.5, 4.29], [10.13, 0.98, 5.01], [5.28, 5.87, 9.2], [8.68, 2.06, 2.94], [1.98, 2.57, 3.69], [2.94, 5.55, 2.33], [9.48, 10.63, 2.86], [2.39, 1.5, 0.62], [5.25, 9.48, 11.0], [3.42, 5.13, 4.75], [7.29, 7.83, 9.65], [6.93, 11.12, 9.79], [3.23, 8.01, 9.52], [11.08, 1.81, 10.29], [8.5, 1.98, 8.7], [6.66, 2.49, 10.91], [10.55, 10.77, 8.81], [9.48, 4.7, 3.23], [10.91, 1.47, 1.94], [5.19, 3.71, 7.09], [8.23, 7.0, 5.09], [8.75, 6.67, 0.47], [10.37, 7.25, 3.84], [0.78, 8.73, 9.63], [7.92, 5.06, 9.73], [5.62, 3.05, 2.3], [6.96, 9.21, 4.53], [1.91, 0.55, 9.22], [4.98, 10.0, 8.45], [1.94, 7.25, 4.17], [9.87, 4.29, 0.2], [2.36, 0.65, 5.5], [7.29, 4.6, 1.16]], "Si": [[9.33, 0.95, 1.94], [5.61, 10.72, 7.08], [10.31, 10.7, 4.33], [8.26, 8.04, 10.9], [10.46, 9.18, 9.12], [5.37, 2.42, 6.15], [2.11, 8.63, 10.53], [10.63, 5.84, 3.1], [1.44, 5.58, 8.53], [0.58, 3.18, 6.97], [4.66, 6.13, 5.13], [6.05, 3.53, 0.78], [2.14, 10.31, 4.91], [5.77, 8.67, 1.12], [7.53, 5.76, 5.84], [0.32, 0.94, 9.03], [2.79, 0.44, 10.6], [2.23, 5.71, 3.78], [8.48, 5.08, 0.08], [5.45, 10.64, 9.92], [2.66, 2.19, 5.11]], "Y": [[8.73, 2.16, 6.7], [3.22, 8.08, 2.49], [3.41, 8.34, 7.43], [8.5, 8.43, 3.34], [0.25, 7.82, 5.79], [3.7, 6.07, 10.8], [8.03, 8.73, 6.59], [7.37, 3.62, 3.61], [3.32, 3.29, 1.97], [10.8, 2.89, 3.77]]}}, "density": {"method": "The volume that VASP's r²SCAN+rVV10 gave after the learned potential's quench.", "known_error": "It was 4% from the measured density (root mean square) in 45 oxide glasses and dense films.", "g_per_cm3": 3.24}, "thermal_conductivity": {"method": "Calculated by the harmonic theory of Allen and Feldman, in r²SCAN+rVV10 without spin, by our plane-wave PAW DFT code. That relaxed the cell's atoms again at its volume, to 0.003 eV/Å, and found its force constants by perturbation theory, at 500 eV and Γ. They were interpolated to 4×4×4 wavevectors, with the long-ranged forces of the Born charges. A mode's diffusivity sums its couplings to the others by the heat flux, and we gave that sum's delta function a Gaussian's standard deviation of 1.3 meV, which is four spacings of the lower half of the modes. The modes have Bose–Einstein statistics, and the structure is frozen at every temperature. Anharmonicity, the long free paths of sound waves, any electrons' heat and a film's interfaces are left out.", "known_error": "It usually reads low, and it failed its check on films. For about 55 bulk oxide glasses at room temperature, it gave a median 0.8 of the measured value, and 0.65 to 1.1 for eight in ten. About a quarter of those were measured as diffusivities, which we multiplied by our own heat capacities. For 19 oxide and nitride films the median was 0.8 too, but that range was 0.5 to 1.6, and it predicted the changes between one laboratory's films no better than assuming none. In–Zn and In–Ga–Zn oxides read 0.45 to 0.75, and no oxide of Hf or Zr could be checked. Other temperatures are nearly unchecked, and the cold values can be much lower still, as Si₃N₄'s was at 100 K.", "at_300_k_w_per_m_k": 0.806, "along_x_y_and_z_at_300_k_w_per_m_k": [0.878, 0.736, 0.803], "by_temperature_w_per_m_k": {"100 K": 0.418, "150 K": 0.571, "200 K": 0.676, "250 K": 0.75, "300 K": 0.806, "400 K": 0.881, "500 K": 0.927, "600 K": 0.957}}, "dielectric_response": {"method": "Perturbation theory in r²SCAN+rVV10 by our DFT code, on a shifted 2×2×2 mesh, with the ions' part from the harmonic modes at Γ. One soft mode can dominate that part in a cell.", "known_error": "These weren't themselves checked against measurements. In 356 oxide cells both constants were a median 2% above those of a method in VASP, whose static constant erred by about 25% against measured oxides. That one was 1.6 to 1.8 times too high for five of nine films with much La or Zr, and only 0.4 to 0.6 of the four highest measured constants, those of Nb₂O₅, SrTa₂O₆, LaLuO₃ and a bismuth borate.", "electronic_dielectric_constant": 2.71, "static_dielectric_constant": 7.22, "mean_born_charges_e": {"Al": 2.77, "O": -1.81, "Si": 3.2, "Y": 3.58}}, "run_times": ["r²SCAN+rVV10 relaxation, perturbation theory with a field and Allen–Feldman sums in our DFT code (103 atoms): 446 s on 16 vCPUs (AMD EPYC)."]}